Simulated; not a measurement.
{"formula": "LaMgCoGe2", "space_group": "I-4m2", "property": "altermagnetism and spin splitting", "method": {"name": "r²SCAN", "program": "dft", "known_error": "Its classing of a given order agreed with a second analysis for all 137 antiferromagnets in our tests, so it is as sure as the calculated order and structure."}, "notes": ["In the calculated order, spins are opposed in all of the Co–Co pairs at 4.25 Å and in none at 6.01 Å. The real crystal's pattern can be another.", "The remaining notes are on the crystal's structure and ground state.", "r²SCAN puts the magnetic metals Cr, Fe and Co too low in energy beside many of their compounds, so one that has been made can seem unstable, most of all where that element is among its competing phases.", "r²SCAN can give a metal moments that are too large, or that the real one lacks, and can choose the wrong order."], "values": {"is_altermagnet": false, "largest_spin_moment_within_a_sphere_μB": 1.69}, "structure": {"cell": {"a": 4.25, "c": 10.962}, "sites": [["La", "2a", 0, 0, 0], ["Mg", "2c", 0, 0.5, 0.25], ["Co", "2d", 0, 0.5, 0.75], ["Ge", "4e", 0, 0, 0.3826]], "relaxed_in": "r²SCAN", "starting_structure": "a calculated one from the Open Quantum Materials Database"}, "ground_state": {"method": "r²SCAN", "program": "dft", "energy_above_hull_meV_per_atom": 91, "magnetic_order": "antiferromagnetic"}, "notes_on_the_results": {"notes": ["It isn't an altermagnet, since a translation takes one spin's atoms to the other's, which makes the two spins' bands the same at every k-point. None of the orders that were searched is one."]}}